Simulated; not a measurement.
{"formula": "Na5P3O10", "space_group": "C2/c", "property": "effective masses", "method": {"name": "r²SCAN without spin–orbit coupling or phonons, as the bare bands' conductivity masses, averaged over each edge's carriers at 300 K", "program": "The DFT code and BoltzTraP2 26.3.1", "known_error": "We have no test on bands as narrow as its holes', whose masses depend strongly on the functional, and whose real carriers often hop as small polarons, while in our tests the electrons' masses of 12 semiconductors were 8% off HSE06's."}, "notes": ["A carrier's mass is the harmonic mean over directions.", "The distance to the next band is the least at one k-point, among the states within 0.1 eV of the edge.", "Values are capped at 50 mₑ. A heavier mass is only rough, and the interpolation's noise can make it far too light.", "Coordinates of k are in the reciprocal axes of the conventional cell.", "The remaining notes are on the crystal's structure and ground state.", "The gap in r²SCAN is typically 20 to 30% too narrow, by our tests."], "structure": {"cell": {"a": 15.918, "b": 5.201, "c": 11.186, "beta": 92.75}, "sites": [["Na", "4c", 0.25, 0.25, 0], ["Na", "8f", 0.038, 0.2395, 0.9603], ["Na", "8f", 0.1586, 0.2334, 0.7084], ["P", "4e", 0, 0.1977, 0.25], ["P", "8f", 0.1468, 0.3034, 0.4015], ["O", "8f", 0.0393, 0.0483, 0.1525], ["O", "8f", 0.0664, 0.399, 0.3071], ["O", "8f", 0.1186, 0.4094, 0.5197], ["O", "8f", 0.1501, 0.0135, 0.3931], ["O", "8f", 0.22, 0.447, 0.3525]], "relaxed_in": "r²SCAN", "starting_structure": "a measured one from the Crystallography Open Database"}, "values": {"electron_mass_mₑ": 0.52, "electron_masses_by_direction_mₑ": {"at 3° from [101]": 0.49, "across that direction": 0.54}, "electron_density_of_states_mass_mₑ": 0.52, "effective_density_of_conduction_states_at_300_K_per_cm3": 9.3e+18, "conduction_bottom_at": "Γ", "distance_to_the_next_conduction_band_eV": 1.16, "hole_mass_mₑ": 13, "hole_masses_by_direction_mₑ": {"along b": 4.8, "at 11° from the normal to the ab plane": "over 50", "at 11° from a": "over 50"}, "hole_density_of_states_mass_mₑ": 17, "effective_density_of_valence_states_at_300_K_per_cm3": 1.7e+21, "valence_top_at": "near k = (0.17, 0.47, −0.11)", "distance_to_the_next_valence_band_eV": 0.0}, "ground_state": {"method": "r²SCAN", "program": "dft", "energy_above_hull_meV_per_atom": 0, "magnetic_order": "none"}, "notes_on_the_results": {"notes": ["Holes, whose edge lies at a point near k = (0.17, 0.47, −0.11): 4.75 mₑ along b, 92 at 11° from the normal to the ab plane and 140 at 11° from a, with a harmonic mean of 13.1. Their density-of-states mass, with all bands and valleys, is 16.9 mₑ. At the edge's own wavevector, the next band lies 0.03 eV lower. Among the states within 0.1 eV of the edge, that vertical distance falls to zero.", "The remaining notes are on the crystal's structure and ground state.", "Another structure of this formula, a measured one (COD 2310801) in space group C2/c too but with its atoms arranged differently, lies 7 meV per atom above the crystal."]}, "run_times": {"this_property": ["r²SCAN single point with band energies, 5 runs (36 atoms, 24 k-points): from 15 s (bands at 36 k-points) to 68 s (bands at 320 k-points) on 16 vCPUs (AMD EPYC), summing to 3.3 min.", "r²SCAN single point with band energies (36 atoms, 24 k-points, bands at 1 k-point): 19 s on 4 vCPUs (AMD EPYC).", "BoltzTraP2, band interpolation and Boltzmann transport (36 atoms, 7 bands, 371 irreducible k-points): 4 s on 4 vCPUs (Intel Xeon).", "Together these used 54 vCPU-minutes."]}}